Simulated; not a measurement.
{"formula": "Ca2ZnSb2", "space_group": "Ibam", "property": "orbital make-up of the electronic states", "method": {"name": "r²SCAN+rVV10, with Löwdin's projections of the states", "program": "our DFT code", "known_error": "In our tests on 61 crystals, our DFT code and VASP agreed within 0.05 eV on a centre and 1 point on a share nine times in ten, but another choice of orbitals often changes a share by 10 to 60% of itself, and typically moves a centre by 0.1 eV, or by 0.3 for an early metal's d and 0.7 for a metal's p."}, "notes": ["Our DFT code projects the states on free atoms' orbitals, made orthogonal by Löwdin's method, and our own script averages over energy, so counts and shares are approximate.", "A shell's centre is the mean energy of the middle 80% of its filled states, over all its element's atoms, and its marks are the means around their 10% and 90% points. Its count includes its share of the bonds, so a formally empty shell has one too.", "In our tests against measurement (in arXiv:1505.05245 and arXiv:2007.11150), r²SCAN put the d states of Zn and Cd 1.6 to 3.2 eV too high.", "Energies are from the Fermi level, and states are counted down to −17 eV. A shell may have gaps between its marks, so its centre is a mean and needn't be a level. Weight in a distant band can pull a mark far out, and the centre too.", "Densities of states are of both spins, and are converged to about 5%, except beside narrow peaks and in dips. Those at the Fermi level are averaged over about 0.1 eV, so beside a steep edge they take in its tail.", "The rest of the states lies in shells that aren't named, such as most elements' outer s, or in no orbital, as between the atoms. Most metals' empty p shells aren't projected on, so their neighbours' counts and shares take in part of that weight.", "The empty d shell of Ca is projected on for the shares, and not for the counts.", "The d shell of Ca is wide enough to take in part of the neighbours' states, so its weight at the Fermi level can be too high.", "These states are calculated without spin–orbit coupling, which would split Sb 5p."], "caution": "The crystal's structure or ground state is in some doubt; see the notes after the results.", "structure": {"cell": {"a": 6.627, "b": 12.993, "c": 6.485}, "sites": [["Ca", "8j", 0.2046, 0.3644, 0], ["Zn", "4a", 0, 0, 0.25], ["Sb", "8j", 0.2257, 0.1208, 0]], "relaxed_in": "r²SCAN+rVV10", "starting_structure": "a guess, made by putting other elements into another crystal's structure, and relaxing or resizing it with learned potentials"}, "values": {"filled_shells": {"Zn 3d": {"electrons_per_atom": 10.0, "centre_eV": -7.77, "lower_mark_eV": -8.1, "upper_mark_eV": -7.6}, "Sb 5s": {"electrons_per_atom": 1.8, "centre_eV": -9.2, "lower_mark_eV": -10.1, "upper_mark_eV": -6.0}, "Sb 5p": {"electrons_per_atom": 4.8, "centre_eV": -2.15, "lower_mark_eV": -4.4, "upper_mark_eV": -0.8}}, "states_at_the_fermi_level_per_eV_per_atom": 0.043, "mean_states_per_eV_per_atom_in_ranges_from_the_fermi_level": {"−1.5 to 0 eV": 0.48, "−0.3 to 0 eV": 0.074, "0 to 0.3 eV": 0.031, "0 to 1.5 eV": 0.18}, "shares_at_the_fermi_level_percent": {"Sb 5p": 68, "Ca 3d": 19, "Zn 3d": 1, "the rest": 11}, "states_at_the_fermi_level_per_eV_per_atom_of_its_element": {"Ca 3d": 0.021, "Zn 3d": 0.002, "Sb 5s": 0.0, "Sb 5p": 0.073}}, "ground_state": {"method": "r²SCAN+rVV10", "program": "our DFT code", "energy_above_hull_meV_per_atom": 13, "magnetic_order": "none"}, "notes_on_the_results": {"notes": ["Within 1.5 eV of the Fermi level the density of states, per eV and atom and averaged over about 0.1 eV, is highest (0.90) at −1.45 eV. It stays above half of that from −2.73 to −0.73 eV, which reaches beyond those 1.5 eV. Within 1.5 eV of the Fermi level it is lowest (0.029) at +0.10 eV.", "The remaining notes are on the crystal's structure and ground state.", "The crystal lies 13 meV per atom above another structure of this formula, one built by analogy with a form of Ca₂CdSb₂, in space group Pnma.", "The ground state's bands, in r²SCAN+rVV10, touch or overlap only slightly, and that functional can close a real gap."]}, "run_times": {"this_property": ["Our DFT code, r²SCAN+rVV10 single point with density of states, 2 runs (10 atoms, 6×6×6 k-mesh, 12×12×12 k-mesh for the density of states): 37 to 38 s each on 16 vCPUs (AMD EPYC).", "Of these, the runs added for the analysis of the shells (methods run: r²SCAN+rVV10) used 9.9 vCPU-minutes.", "Of these, the runs added for the analysis of the Fermi level (methods run: r²SCAN+rVV10) used 10 vCPU-minutes.", "A calculation may also rest on runs that weren't added for it."]}}